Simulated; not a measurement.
{"material": "amorphous SiO₂/largely crystalline HfO₂ with an oxide layer of 50% Lu and 50% Y", "family": "dipole layers between amorphous silica and largely crystalline hafnia", "design": {"dopant": "Lu", "codopant": "Y", "share": 50}, "added_cations_1e14_per_cm2": {"Lu": 3.63, "Y": 3.63}, "method": "Learned potentials made this structure. NEP89 quenched the two films, and PET-MAD relaxed them, and then, with every mass set to 25 u, melted the middle of the stack at 5000 K, held it at 3200 K for 4.5 ps, cooled it to 1400 K in 9 ps and then to 100 K, and relaxed it. r²SCAN at 500 eV (PAW, Γ point, dipole correction) then relaxed it for up to 12 steps, towards 0.12 eV/Å. Atoms tagged 0 stayed where the potentials put them, and those tagged 2 moved as one body. The undoped stacks' and crystalline oxides' values were calculated beforehand in the DFT code, with the same PAW files. A threshold shift is the vacuum step of a blank, which is the same stack with a layer of HfO₂, less this stack's.", "check_against_measurements": "This method missed its check: for six elements, differences between mean shifts were 0.32 V off, where 0.25 was allowed and predicting no change gives 0.44. That supports a large change's direction, and not its size. The other quantities are unchecked. No measured shift was compared for Lu. Measured with Y alone, in other stacks: −0.14 V for 0.1 nm of its oxide, and −0.22 V for 0.7 nm (Zheng et al., IEEE Transactions on Electron Devices, 2022).", "limits": "There is no silicon channel, gate metal or fixed charge, and the layer was put at the interface by hand. The potentials have no explicit long-range electrostatics. PET-MAD's energies favour large dipoles more than r²SCAN's do, so it probably exaggerates differences between layers. The slab's free faces can set its gap. The melt's height is fixed by an assumed volume for each oxide, which the added thickness mostly repeats.", "note": "This is one small glass. Its step scatters from glass to glass by 0.6 to 1.2 V, depending on the layer, so only the mean of many is a prediction. A state's shares are as the DFT code divides it among the atoms, and another division would give other shares.", "zero_of_the_shifts": "The blank only adds HfO₂ to HfO₂, which should shift nothing, yet its vacuum step lies 0.26 ± 0.05 V from that of the stack with no layer, for an unknown cause. So the zero of these shifts is unsure by about that much, and those from the blank were mostly more negative than the measured ones.", "threshold_shift_of_all_cells_V": {"mean": -0.373, "standard_error": 0.077, "cells": 128, "mean_from_the_stack_with_no_layer": -0.108}, "r2SCAN": {"vacuum_step_hafnia_less_silica_eV": 0.141, "slab_gap_eV": 3.098, "highest_filled_state_shares": {"O": 0.95, "Si": 0.0, "Hf": 0.05, "Lu": 0.0, "Y": 0.0}, "lowest_empty_state_shares": {"O": 0.56, "Si": 0.42, "Hf": 0.0, "Lu": 0.0, "Y": 0.01}, "threshold_shift_V": -1.312, "largest_force_left_eV_per_angstrom": 0.056, "dopants": {"Lu": {"effective_coordination_number": 5.66, "oxygen_bond_angstrom": 2.208, "share_of_its_oxygens_on_Si": 0.48, "share_of_its_oxygens_on_Hf": 0.65}, "Y": {"effective_coordination_number": 5.59, "oxygen_bond_angstrom": 2.291, "share_of_its_oxygens_on_Si": 0.52, "share_of_its_oxygens_on_Hf": 0.7}}, "Si_O_Si_bridges": 38, "oxygens_on_one_Si": 20, "O_O_bonds": 0}, "structure_from_the_learned_potentials": {"cell_angstrom": [10.5, 10.5, 29.0], "elements": "O O O O O Si Si O O O O O O O Si O O Si O O O Si Si Si Si O O Si O O O Si O Si O O O O O O O Si O O O Si O Si O O Si Si O O Si O Si O O Si Si O O O Si O Si O O Si O Si Hf Hf Hf Hf Hf O O O O Hf O O Hf O Hf Hf Hf O O O O Hf O Hf O O O O O O O O O O O O O O O Hf Hf O Hf O Hf O O O Hf O Hf O O O O Hf O Hf O Hf Hf Hf O O O O O O O O O Hf O O O O Lu O Lu Y Lu Lu Y O O Y O O O Y O O", "tags": "11101111001111100001111010001011000001101101100001000001001011000110000121212121212221212211122211122221221121121221221211112211111121221221221111111111111111111111", "positions_angstrom": [[4.687, 9.573, 15.698], [2.384, 7.662, 10.384], [2.336, 4.955, 9.978], [6.349, 4.383, 5.694], [6.875, 8.876, 9.314], [4.605, 8.098, 16.304], [2.91, 6.218, 10.907], [1.866, 1.286, 16.004], [3.03, 7.819, 6.047], [0.044, 4.913, 8.425], [10.378, 0.325, 9.798], [10.034, 4.493, 11.855], [7.902, 9.668, 11.724], [6.382, 6.28, 9.025], [2.022, 2.419, 14.778], [4.617, 9.996, 6.215], [5.6, 1.878, 5.701], [1.66, 4.864, 8.481], [2.139, 3.711, 7.449], [4.545, 6.288, 10.861], [8.608, 1.022, 14.451], [9.98, 3.014, 11.249], [2.456, 8.954, 9.397], [7.954, 4.515, 5.959], [6.133, 6.072, 10.615], [3.749, 8.804, 8.396], [10.024, 2.492, 7.38], [2.183, 3.877, 5.828], [6.523, 4.753, 11.473], [4.959, 3.397, 7.774], [0.544, 10.242, 12.324], [7.76, 7.419, 14.696], [3.728, 3.622, 5.398], [8.817, 10.15, 6.095], [9.662, 0.844, 5.363], [1.021, 2.878, 5.233], [1.15, 9.013, 8.394], [6.54, 2.045, 13.345], [7.32, 7.135, 11.197], [2.187, 6.271, 7.886], [8.979, 7.386, 13.537], [8.161, 2.32, 13.503], [5.723, 0.973, 8.174], [9.374, 8.444, 9.825], [2.364, 10.326, 10.315], [6.803, 7.678, 8.246], [1.872, 5.429, 5.42], [10.202, 9.527, 8.877], [5.679, 7.827, 7.077], [3.212, 2.258, 13.716], [5.149, 3.364, 6.146], [10.038, 2.383, 5.753], [9.385, 9.998, 7.596], [8.171, 4.303, 7.574], [5.798, 0.552, 6.591], [4.873, 2.485, 10.388], [9.48, 3.697, 8.322], [8.848, 3.365, 5.213], [8.914, 2.1, 12.095], [4.233, 8.568, 6.882], [7.908, 8.609, 10.574], [9.221, 3.113, 9.78], [7.244, 10.468, 6.212], [8.555, 5.945, 5.442], [9.135, 7.288, 6.162], [8.468, 3.812, 14.09], [5.175, 2.288, 8.9], [8.223, 7.359, 7.52], [0.26, 7.228, 6.339], [1.817, 6.752, 6.375], [8.934, 8.699, 5.36], [0.97, 0.51, 10.998], [1.071, 1.34, 23.351], [5.626, 5.039, 15.933], [3.666, 3.091, 22.266], [0.196, 8.406, 19.683], [8.914, 6.59, 22.243], [2.019, 4.002, 15.363], [2.549, 4.839, 21.971], [3.995, 6.824, 20.09], [7.794, 4.841, 21.958], [2.674, 5.748, 14.431], [5.036, 3.095, 23.74], [7.479, 10.085, 23.776], [6.331, 1.339, 23.362], [1.29, 10.017, 19.736], [3.667, 6.592, 22.264], [5.311, 1.348, 19.728], [8.912, 10.09, 22.242], [2.223, 3.088, 23.787], [8.619, 7.037, 16.066], [3.428, 7.172, 15.605], [4.47, 4.796, 14.232], [6.331, 4.84, 23.36], [10.281, 3.09, 23.718], [1.075, 4.838, 23.353], [4.136, 4.82, 17.32], [4.29, 1.434, 17.957], [0.82, 6.368, 15.175], [5.076, 1.347, 21.781], [5.076, 8.341, 21.779], [7.48, 6.59, 23.774], [2.222, 6.591, 23.78], [9.335, 2.773, 16.668], [7.795, 8.34, 21.955], [10.323, 1.344, 21.761], [1.813, 4.554, 18.701], [6.852, 2.429, 19.168], [10.324, 8.344, 21.763], [6.864, 7.866, 18.785], [1.71, 1.85, 18.681], [6.332, 8.338, 23.358], [7.418, 2.746, 17.342], [7.479, 3.092, 23.776], [1.075, 8.341, 23.351], [9.008, 6.385, 19.983], [3.664, 10.094, 22.263], [5.035, 10.094, 23.735], [6.061, 3.017, 15.922], [2.22, 10.091, 23.784], [5.173, 8.454, 19.718], [1.178, 6.7, 19.899], [3.212, 3.183, 18.311], [9.422, 8.239, 18.066], [10.282, 6.592, 23.717], [5.035, 6.592, 23.739], [9.718, 3.094, 19.916], [8.132, 6.492, 18.093], [7.199, 4.854, 17.372], [0.072, 7.847, 16.331], [3.96, 2.994, 20.09], [0.052, 4.957, 19.602], [8.912, 3.091, 22.243], [0.067, 1.229, 19.625], [2.548, 1.343, 21.968], [10.323, 4.839, 21.765], [6.4, 10.169, 19.746], [2.55, 8.344, 21.97], [5.074, 4.845, 21.78], [3.909, 10.098, 20.037], [10.279, 10.096, 23.717], [7.795, 1.34, 21.965], [9.223, 10.073, 20.146], [10.234, 1.059, 15.911], [5.871, 7.1, 16.379], [7.331, 8.98, 14.66], [9.962, 5.474, 17.676], [7.276, 0.71, 16.93], [8.311, 5.496, 12.595], [4.118, 8.364, 17.884], [9.289, 9.611, 13.281], [2.698, 10.356, 18.05], [2.804, 6.484, 18.44], [7.974, 9.849, 18.424], [6.275, 0.395, 15.09], [2.523, 5.948, 12.457], [6.922, 6.077, 14.309], [4.879, 3.251, 12.637], [0.41, 2.418, 14.421], [9.923, 0.509, 17.828], [1.472, 8.222, 17.707], [10.168, 4.431, 15.562], [10.333, 9.549, 15.363], [0.902, 2.164, 11.157]]}, "structure_after_r2SCAN": {"cell_angstrom": [10.5, 10.5, 29.0], "elements": "O O O O O Si Si O O O O O O O Si O O Si O O O Si Si Si Si O O Si O O O Si O Si O O O O O O O Si O O O Si O Si O O Si Si O O Si O Si O O Si Si O O O Si O Si O O Si O Si Hf Hf Hf Hf Hf O O O O Hf O O Hf O Hf Hf Hf O O O O Hf O Hf O O O O O O O O O O O O O O O Hf Hf O Hf O Hf O O O Hf O Hf O O O O Hf O Hf O Hf Hf Hf O O O O O O O O O Hf O O O O Lu O Lu Y Lu Lu Y O O Y O O O Y O O", "tags": "11101111001111100001111010001011000001101101100001000001001011000110000121212121212221212211122211122221221121121221221211112211111121221221221111111111111111111111", "positions_angstrom": [[4.956, 9.797, 15.585], [2.448, 7.659, 10.385], [2.378, 4.962, 9.954], [6.349, 4.383, 5.694], [6.879, 8.91, 9.278], [5.075, 8.277, 16.075], [2.987, 6.203, 10.883], [2.303, 1.321, 15.788], [3.03, 7.819, 6.047], [0.044, 4.913, 8.425], [10.416, 0.334, 9.772], [10.225, 4.597, 11.664], [7.975, 9.805, 11.652], [6.441, 6.286, 9.027], [2.426, 2.512, 14.639], [4.617, 9.996, 6.215], [5.6, 1.878, 5.701], [1.66, 4.864, 8.481], [2.139, 3.711, 7.449], [4.627, 6.234, 10.829], [8.947, 1.188, 14.422], [10.142, 3.092, 11.145], [2.466, 8.953, 9.391], [7.954, 4.515, 5.959], [6.228, 6.112, 10.623], [3.749, 8.804, 8.396], [10.024, 2.492, 7.38], [2.183, 3.877, 5.828], [6.744, 4.827, 11.446], [4.959, 3.397, 7.774], [0.699, 10.377, 12.275], [7.933, 7.582, 14.771], [3.728, 3.622, 5.398], [8.817, 10.15, 6.095], [9.662, 0.844, 5.363], [1.021, 2.878, 5.233], [1.15, 9.013, 8.394], [6.862, 2.16, 13.321], [7.328, 7.249, 11.201], [2.187, 6.271, 7.886], [9.136, 7.564, 13.46], [8.475, 2.45, 13.467], [5.723, 0.973, 8.174], [9.373, 8.451, 9.812], [2.428, 10.36, 10.232], [6.803, 7.678, 8.246], [1.872, 5.429, 5.42], [10.202, 9.527, 8.877], [5.679, 7.827, 7.077], [3.589, 2.35, 13.562], [5.149, 3.364, 6.146], [10.038, 2.383, 5.753], [9.385, 9.998, 7.596], [8.171, 4.303, 7.574], [5.798, 0.552, 6.591], [5.036, 2.541, 10.385], [9.48, 3.697, 8.322], [8.848, 3.365, 5.213], [9.182, 2.156, 12.06], [4.233, 8.568, 6.882], [7.913, 8.7, 10.554], [9.226, 3.105, 9.763], [7.244, 10.468, 6.212], [8.555, 5.945, 5.442], [9.135, 7.288, 6.162], [8.832, 3.944, 13.996], [5.238, 2.304, 8.895], [8.223, 7.359, 7.52], [0.26, 7.228, 6.339], [1.817, 6.752, 6.375], [8.934, 8.699, 5.36], [1.064, 0.586, 10.909], [1.819, 1.457, 23.149], [6.172, 5.091, 15.741], [4.414, 3.207, 22.064], [0.886, 8.551, 19.473], [9.662, 6.707, 22.041], [2.477, 4.065, 15.3], [3.297, 4.955, 21.768], [4.677, 6.934, 19.883], [8.542, 4.958, 21.756], [3.116, 5.806, 14.377], [5.784, 3.211, 23.537], [8.226, 10.201, 23.574], [7.078, 1.455, 23.16], [1.994, 10.149, 19.476], [4.414, 6.708, 22.061], [5.961, 1.432, 19.525], [9.66, 10.206, 22.04], [2.971, 3.204, 23.585], [9.055, 7.203, 15.966], [3.935, 7.274, 15.45], [4.902, 4.868, 14.115], [7.079, 4.956, 23.157], [11.029, 3.206, 23.516], [1.823, 4.954, 23.151], [4.707, 5.012, 17.138], [4.949, 1.565, 17.702], [1.264, 6.462, 15.025], [5.824, 1.463, 21.579], [5.824, 8.457, 21.577], [8.228, 6.707, 23.572], [2.969, 6.707, 23.578], [9.855, 2.888, 16.549], [8.543, 8.456, 21.753], [11.071, 1.46, 21.559], [2.458, 4.663, 18.538], [7.467, 2.629, 19.091], [11.072, 8.461, 21.561], [7.453, 7.983, 18.51], [2.366, 1.973, 18.417], [7.08, 8.454, 23.156], [7.98, 2.905, 17.26], [8.227, 3.208, 23.574], [1.823, 8.458, 23.148], [9.668, 6.492, 19.832], [4.412, 10.21, 22.06], [5.783, 10.21, 23.532], [6.561, 3.113, 15.837], [2.968, 10.207, 23.581], [5.817, 8.576, 19.519], [1.826, 6.825, 19.68], [3.858, 3.308, 18.133], [10.039, 8.312, 17.925], [11.03, 6.708, 23.515], [5.783, 6.708, 23.537], [10.398, 3.201, 19.73], [8.754, 6.576, 17.996], [7.737, 5.009, 17.184], [0.552, 7.983, 16.138], [4.622, 3.081, 19.887], [0.711, 5.068, 19.418], [9.66, 3.208, 22.041], [0.758, 1.346, 19.42], [3.296, 1.459, 21.766], [11.071, 4.955, 21.563], [7.091, 10.278, 19.618], [3.298, 8.46, 21.768], [5.822, 4.961, 21.578], [4.591, 10.225, 19.804], [11.027, 10.212, 23.514], [8.542, 1.456, 21.762], [9.937, 10.179, 19.948], [10.682, 1.151, 15.734], [6.451, 7.417, 15.957], [7.658, 9.211, 14.637], [10.53, 5.546, 17.501], [7.78, 0.875, 16.902], [8.581, 5.681, 12.516], [4.741, 8.438, 17.688], [9.416, 9.721, 13.218], [3.338, 10.487, 17.733], [3.43, 6.619, 18.244], [8.616, 9.949, 18.259], [6.594, 0.666, 15.147], [2.687, 5.921, 12.444], [7.324, 6.112, 14.241], [5.226, 3.324, 12.529], [0.822, 2.567, 14.268], [10.511, 0.627, 17.654], [2.044, 8.357, 17.432], [10.605, 4.54, 15.402], [10.691, 9.66, 15.18], [1.05, 2.245, 10.945]]}, "run_times": ["melt and quench of 2 cells with the learned potential PET-MAD, 64 runs (164 atoms): 2,047 to 5,212 s each on 4 vCPUs (AMD EPYC, Intel Xeon).", "r²SCAN relaxation, 128 runs (164 atoms): 135 to 1,045 s each on 16 vCPUs (AMD EPYC, Intel Xeon).", "HSE06 single point, 4 runs (164 atoms): 810 to 1,024 s each on 16 vCPUs (Intel Xeon)."]}